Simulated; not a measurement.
{"formula": "Th5Sc3", "space_group": "P4/mmm", "property": "plasma frequency and Fermi velocity", "method": {"name": "r²SCAN", "program": "The DFT code and BoltzTraP2 26.3.1", "known_error": "In our tests on 28 metals, its plasma frequencies missed the measured ones by 13% in the median and were mostly too high, most of all in the magnets Fe and FeSn, at 1.7 and 2.6 times the measured."}, "notes": ["BoltzTraP2 interpolated the bands from 1512 irreducible k-points. The sums over the Fermi surface are at 300 K, without spin–orbit coupling. The plasma frequency is Drude's, unscreened. All electrons are taken to have one mean free path λ, which isn't calculated. Correlations that make electrons heavier are left out."], "values": {"plasma_frequency_eV": 3.5, "rms_fermi_velocity_1e5_m_per_s": 3.37, "resistivity_times_mean_free_path_1e-16_ohm_m2": 15.1, "lowest_plasma_frequency_eV": 2.86, "highest_plasma_frequency_eV": 3.78, "resistivity_times_mean_free_path_along_best_axis_1e-16_ohm_m2": 13.1, "resistivity_times_mean_free_path_along_worst_axis_1e-16_ohm_m2": 21.4}, "structure": {"cell": {"a": 3.492, "c": 19.445}, "sites": [["Th", "1a", 0, 0, 0], ["Th", "2g", 0, 0, 0.2442], ["Th", "2h", 0.5, 0.5, 0.3761], ["Sc", "1b", 0, 0, 0.5], ["Sc", "2h", 0.5, 0.5, 0.1202]], "relaxed_in": "r²SCAN", "starting_structure": "a calculated one from the Alexandria database"}, "ground_state": {"method": "r²SCAN", "program": "dft", "energy_above_hull_meV_per_atom": 50, "magnetic_order": "none"}, "notes_on_the_results": {"notes": ["The plasma frequency is 3.78 eV in the ab plane and 2.86 along c, with a root mean square of 3.50. On their own k-mesh, these sums have 1.22 states per eV and atom at the Fermi level.", "The resistivity times λ is 13.1 × 10⁻¹⁶ Ω m² in the ab plane and 21.4 along c, with a harmonic mean of 15.1."]}, "run_times": {"this_property": ["r²SCAN single point with band energies (8 atoms, 196 k-points, bands at 56 k-points): 20 s on 4 vCPUs (Intel Xeon).", "r²SCAN single point with band energies, 8 runs (8 atoms, 196 k-points): from 13 s (bands at 108 k-points) to 41 s (bands at 1,512 k-points) on 16 vCPUs (Intel Xeon), summing to 3.9 min.", "BoltzTraP2, band interpolation and Boltzmann transport, 5 runs (8 atoms): from 3 s (11 bands, 56 irreducible k-points) to 25 s (12 bands, 1,512 irreducible k-points) on 4 vCPUs (AMD EPYC), summing to 42 s.", "Together these used 67 vCPU-minutes."]}}